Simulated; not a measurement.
{"formula": "RbNTeO3F4", "space_group": "P-1", "property": "band gap", "method": {"name": "HSE06, without phonons or spin–orbit coupling, but for the values that name the coupling", "program": "dft", "known_error": "In our tests on crystals other than halides to which it gave 4 to 6 eV, HSE06 missed 14 measured band gaps by 0.4 eV on average, nearly always too narrow, and 28 edges of absorption by as much, either way."}, "notes": ["The nitrate ion also absorbs light near 4.1 eV, by an excitation within the ion, which a band gap leaves out (in water at 303 nm: Holliman et al., 2017, Sci. Rep. 7, 11105).", "The change that spin–orbit coupling makes to the gap is from HSE06 made self-consistent with it.", "Coordinates of k are in the reciprocal axes of the conventional cell."], "structure": {"cell": {"a": 8.411, "b": 8.423, "c": 10.236, "alpha": 71.09, "beta": 87.84, "gamma": 66.84}, "sites": [["Rb", "2i", 0.109, 0.2842, 0.3611], ["Rb", "2i", 0.363, 0.7628, 0.7369], ["N", "2i", -0.0012, 0.8129, 0.9841], ["N", "2i", 0.4987, 0.1696, 0.6356], ["Te", "2i", 0.1843, 0.7474, 0.3316], ["Te", "2i", 0.3249, 0.2759, 0.956], ["O", "2i", 0.0111, 0.7219, 0.1092], ["O", "2i", 0.1047, 0.8747, 0.9328], ["O", "2i", 0.135, 0.1558, 0.0942], ["O", "2i", 0.384, 0.1275, 0.6071], ["O", "2i", 0.3459, 0.9081, 0.3936], ["O", "2i", 0.4732, 0.2872, 0.6923], ["F", "2i", -0.0099, 0.3479, 0.6226], ["F", "2i", 0.0037, 0.9519, 0.3788], ["F", "2i", 0.1711, 0.5345, 0.8505], ["F", "2i", 0.2452, 0.6513, 0.5253], ["F", "2i", 0.2798, 0.3728, 0.1028], ["F", "2i", 0.3278, 0.4876, 0.3496], ["F", "2i", 0.4972, 0.6328, 0.0731], ["F", "2i", 0.5008, 0.0709, 0.104]], "relaxed_in": "r²SCAN", "starting_structure": "a calculated one from the Materials Project"}, "values": {"band_gap_eV": 5.42, "gap_type": "indirect, but nearly direct", "valence_top_at": "zone-boundary point k = (0, 0.5, 0.5)", "conduction_bottom_at": "zone-boundary point k = (0.5, 0.5, 0)", "least_direct_gap_eV": 5.43, "least_direct_gap_at": "zone-boundary point k = (0.5, 0.5, 0)", "band_gap_with_spin_orbit_eV": 5.39, "least_direct_gap_with_spin_orbit_eV": 5.41}, "ground_state": {"method": "r²SCAN", "program": "dft", "energy_above_hull_meV_per_atom": 0, "band_gap_eV": 4.07, "band_gap_with_spin_orbit_eV": 4.05, "magnetic_order": "none"}, "run_times": {"this_property": ["HSE06 single point with band energies (40 atoms, 12 k-points, bands at 8 k-points): 42 s on 32 vCPUs (AMD EPYC).", "HSE06 single point with band energies (40 atoms, 8 k-points, bands at 1 k-point): 29 s on 16 vCPUs (AMD EPYC).", "HSE06+SOC single point with band energies (40 atoms, 8 k-points, bands at 1 k-point): 1.9 min on 32 vCPUs (AMD EPYC).", "Together these used 93 vCPU-minutes."]}}